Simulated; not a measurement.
{"formula": "TiAu", "space_group": "Pmma", "property": "vacancy", "of": {"defect": "Ti vacancy", "charge": 0}, "method": {"name": "r²SCAN supercell, relaxed in a fixed cell", "program": "dft", "known_error": "In 25 pure metals the vacancy's energy was 0.3 eV from the measured one on average and up to 1.1 eV off; no alloy or metallic compound was checked, and of magnetic compounds only two oxides, whose O vacancies were 0.3 and 0.9 eV too high."}, "notes": ["It is in an antiferromagnetic supercell of 64 atoms that repeats every 11.0 Å.", "In the compound the chemical potential of Ti is at most its element's, and wherever it is lower, the vacancy costs less by as much.", "The values leave out spin–orbit coupling.", "The remaining notes are on the crystal's structure and ground state.", "r²SCAN can give a metal moments that are too large, or that the real one lacks, and can choose the wrong order."], "structure": {"cell": {"a": 4.612, "b": 2.971, "c": 4.921}, "sites": [["Ti", "2e", 0.25, 0, 0.18], ["Au", "2f", 0.25, 0.5, 0.6759]], "relaxed_in": "r²SCAN", "starting_structure": "a calculated one from the Materials Project"}, "values": {"formation_energy_with_its_atom_put_in_its_element_eV": 2.06, "the_same_with_no_atom_moved_eV": 2.15, "element_as": "ω-Ti (space group P6/mmm, lower in r²SCAN than its usual form)", "change_of_net_moment_muB": 2.5}, "ground_state": {"method": "r²SCAN", "program": "dft", "energy_above_hull_meV_per_atom": 0, "magnetic_order": "antiferromagnetic"}, "notes_on_the_results": {"notes": ["Relaxing moves the nearest atoms: 8 Au by 0.01 Å inwards on average; 4 Ti by 0.08 Å inwards on average.", "A learned potential (PET-OMat) gave DFT its first guess, and found no other low minimum by pushing the atoms around this vacancy."]}, "run_times": {"this_property": ["The learned potential PET-OMat, relaxations of a supercell with a vacancy (63 atoms, 1 defect position): 19 s on 16 vCPUs (Intel Xeon).", "r²SCAN relaxation in a fixed cell, 2 runs (16 k-points, spin-polarised, 4 steps): 2.0 min (63 atoms) and 2.1 min (64 atoms) on 16 vCPUs (AMD EPYC).", "r²SCAN single point, 3 runs (spin-polarised): from 20 s (8 atoms, 1,512 k-points) to 7.5 min (63 atoms, 189 k-points) on 16 vCPUs (AMD EPYC), summing to 9.3 min.", "r²SCAN single point (8 atoms, 128 k-points, spin-polarised): 10 s on 4 vCPUs (AMD EPYC).", "Together these used 3.7 vCPU-hours.", "Its runs, timed or not, include those on the perfect crystal, but not any shared ones behind its element's energy."]}}